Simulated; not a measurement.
{"formula": "Pb2MnReO6", "space_group": "C2/m", "property": "electric field gradients and quadrupole couplings", "method": {"name": "r²SCAN+U (U = 1.7 eV on Mn)", "program": "dft", "known_error": "In our tests on 74 crystals, none a known magnet or with a U, 83 quadrupole couplings lay typically 10% from the measured ones, but small ones can be far off, and in four salts with nearly degenerate d orbitals Fe's Mössbauer splittings were mostly 1.6 to 3 times too large."}, "notes": ["The gradients are for atoms at rest. Vzz is the tensor's principal value of largest size. A coupling is the size of eQVzz/h, for the isotope's tabulated quadrupole moment Q (Stone, IAEA, INDC(NDS)-0833, 2021). A site's number counts its element's sites in the structure's order. The gradients are calculated with harder PAW data than usual, which can change the gradients at elements other than Re by about a tenth.", "Spin–orbit coupling is left out, which can move the gradients at and beside Pb and Re. In our tests it moved some heavy elements' by next to nothing, and Bi's in Bi₂Se₃ by over half.", "The gradients are those of the magnetic state, whose order, uneven filling of the orbitals or slight distortion can give a site a gradient or an asymmetry that the structure's symmetry forbids. Where it makes a site's atoms differ, the largest is given. An NQR line leaves out the hyperfine field of that order, which would split it.", "The remaining notes are on the crystal's structure and ground state.", "The crystal's structure is within 0.1 Å of space group I4/m.", "The magnetic orders were compared without spin–orbit coupling, which is strong on Re, and can change which is lowest.", "r²SCAN+U can choose the wrong magnetic order, or give one to a crystal that really has none."], "caution": "Some of these results are doubtful; see the notes after them.", "structure": {"cell": {"a": 17.798, "b": 8.232, "c": 5.629, "beta": 108.42}, "sites": [["Pb", "4g", 0, 0.2493, 0], ["Pb", "8j", 0.1666, 0.2498, 0.6735], ["Mn", "2c", 0, 0, 0.5], ["Mn", "4i", 0.3333, 0, 0.8302], ["Re", "2d", 0, 0.5, 0.5], ["Re", "4i", 0.1667, 0, 0.1665], ["O", "4h", 0, 0.2652, 0.5], ["O", "4i", 0.0713, 0, 0.8874], ["O", "4i", 0.1058, 0, 0.3896], ["O", "4i", 0.2276, 0, 0.9394], ["O", "4i", 0.2618, 0, 0.4423], ["O", "4i", 0.4046, 0, 0.2217], ["O", "4i", 0.4392, 0, 0.7248], ["O", "8j", 0.1668, 0.2349, 0.1595]], "relaxed_in": "r²SCAN+U (U = 1.7 eV on Mn)", "starting_structure": "a calculated one from the Materials Project"}, "values": {"sites": {"Pb1": {"Vzz_1e21_V_per_m2": -9.84, "asymmetry": 0.11}, "Pb2": {"Vzz_1e21_V_per_m2": -9.89, "asymmetry": 0.12}, "Mn1": {"Vzz_1e21_V_per_m2": 0.75, "asymmetry": 0.95, "isotope": "55Mn", "quadrupole_coupling_size_MHz": 6.0, "highest_NQR_line_MHz": 1.6}, "Mn2": {"Vzz_1e21_V_per_m2": 0.76, "asymmetry": 0.57, "isotope": "55Mn", "quadrupole_coupling_size_MHz": 6.08, "highest_NQR_line_MHz": 1.73}, "Re1": {"Vzz_1e21_V_per_m2": -2.16, "asymmetry": 0.28, "Vzz_axis": "along b (towards a neighbouring O)", "isotope": "187Re", "quadrupole_coupling_size_MHz": 101, "highest_NQR_line_MHz": 30.0}, "Re2": {"Vzz_1e21_V_per_m2": -1.49, "asymmetry": 0.3, "Vzz_axis": "along b (towards a neighbouring O)", "isotope": "187Re", "quadrupole_coupling_size_MHz": 70.1, "highest_NQR_line_MHz": 20.6}, "O1": {"Vzz_1e21_V_per_m2": 1.83, "asymmetry": 0.03, "isotope": "17O", "quadrupole_coupling_size_MHz": 1.13, "highest_NQR_line_MHz": 0.339}, "O2": {"Vzz_1e21_V_per_m2": 1.68, "asymmetry": 0.4, "isotope": "17O", "quadrupole_coupling_size_MHz": 1.04, "highest_NQR_line_MHz": 0.304}, "O3": {"Vzz_1e21_V_per_m2": 1.51, "asymmetry": 0.75, "isotope": "17O", "quadrupole_coupling_size_MHz": 0.937, "highest_NQR_line_MHz": 0.258}, "O4": {"Vzz_1e21_V_per_m2": 1.75, "asymmetry": 0.34, "isotope": "17O", "quadrupole_coupling_size_MHz": 1.08, "highest_NQR_line_MHz": 0.317}, "O5": {"Vzz_1e21_V_per_m2": 1.55, "asymmetry": 0.73, "isotope": "17O", "quadrupole_coupling_size_MHz": 0.958, "highest_NQR_line_MHz": 0.265}, "O6": {"Vzz_1e21_V_per_m2": 1.66, "asymmetry": 0.55, "isotope": "17O", "quadrupole_coupling_size_MHz": 1.03, "highest_NQR_line_MHz": 0.293}, "O7": {"Vzz_1e21_V_per_m2": 1.6, "asymmetry": 0.58, "isotope": "17O", "quadrupole_coupling_size_MHz": 0.989, "highest_NQR_line_MHz": 0.28}, "O8": {"Vzz_1e21_V_per_m2": 1.88, "asymmetry": 0.03, "isotope": "17O", "quadrupole_coupling_size_MHz": 1.16, "highest_NQR_line_MHz": 0.348}}}, "ground_state": {"method": "r²SCAN+U", "program": "dft", "energy_above_hull_meV_per_atom": 18, "magnetic_order": "ferrimagnetic"}, "notes_on_the_results": {"notes": ["At Re1, a coarser mesh of k-points changes the gradient by 16%.", "At Re2, a coarser mesh of k-points changes the gradient by 24%.", "By Löwdin's projections, Re1's d orbitals hold 4.66 electrons, and dxy + dx²−y² − (dxz + dyz)/2 − dz² is −0.13, with z along the axis of Vzz; Re2's d orbitals hold 4.66 electrons, and dxy + dx²−y² − (dxz + dyz)/2 − dz² is −0.13, with z along the axis of Vzz. These counts move charge from anions to cations, so they compare only between sites with like neighbours, and to about 0.03 electron. A positive imbalance makes Vzz more positive, but uneven p orbitals, which aren't counted, often outweigh it.", "At Pb1, Pb2, Mn1, Mn2, O1, O2, O3, O4, O5, O6, O7 and O8, a coarser mesh of k-points may change the gradient by up to a quarter, or by 0.04 × 10²¹ V/m² where it is small.", "Where the asymmetry is near 1, Vzz's sign and axis say little.", "The remaining notes are on the crystal's structure and ground state.", "The electrons with a U may settle in several states, and this is the lowest that a search found in this cell.", "The crystal comes out as a metal with its U, which suits insulators: a U favours moments, and an order of charges or orbitals that would open a gap can be missed."]}, "run_times": {"this_property": ["r²SCAN+U single point with electric field gradients, 2 runs (30 atoms, spin-polarised, 800 eV cutoff): 3.3 min (135 k-points) and 9.1 min (243 k-points) on 16 vCPUs (AMD EPYC).", "r²SCAN+U single point (30 atoms, 270 k-points, spin-polarised): 2.4 min on 16 vCPUs (AMD EPYC).", "Together these used 3.9 vCPU-hours."]}}